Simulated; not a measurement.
{"formula": "Pd5In2Ge", "space_group": "Pbam", "property": "electric field gradients and quadrupole couplings", "method": {"name": "r²SCAN", "program": "our DFT code", "known_error": "In our tests on 74 crystals, 83 quadrupole couplings of various elements lay typically 10% from the measured ones, and within 25% four times in five, though small ones can be far off."}, "notes": ["The gradients are for atoms at rest. Vzz is the tensor's principal value of largest size. A coupling is the size of eQVzz/h, for the isotope's tabulated quadrupole moment Q (Stone, IAEA, INDC(NDS)-0833, 2021). A site's number counts its element's sites in the structure's order.", "Spin–orbit coupling is left out, which can move the gradients at and beside In. In our tests it moved some heavy elements' by next to nothing, and Bi's in Bi₂Se₃ by over half."], "caution": "Some of these results are doubtful; see the notes after them.", "values": {"sites": {"Pd1": {"Vzz_1e21_V_per_m2": -4.62, "asymmetry": 0.92, "isotope": "105Pd", "quadrupole_coupling_size_MHz": 73.8, "highest_NQR_line_MHz": 19.8}, "Pd2": {"Vzz_1e21_V_per_m2": -5.06, "asymmetry": 0.01, "isotope": "105Pd", "quadrupole_coupling_size_MHz": 80.7, "highest_NQR_line_MHz": 24.2}, "Pd3": {"Vzz_1e21_V_per_m2": 1.25, "asymmetry": 0.56, "isotope": "105Pd", "quadrupole_coupling_size_MHz": 20.0, "highest_NQR_line_MHz": 5.69}, "In": {"Vzz_1e21_V_per_m2": 6.6, "asymmetry": 0.17, "Vzz_axis": "at 49° to its shortest bond (to Pd)", "isotope": "115In", "quadrupole_coupling_size_MHz": 123, "highest_NQR_line_MHz": 20.5}, "Ge": {"Vzz_1e21_V_per_m2": 7.79, "asymmetry": 0.39, "isotope": "73Ge", "quadrupole_coupling_size_MHz": 36.9, "highest_NQR_line_MHz": 6.08}}}, "structure": {"cell": {"a": 5.631, "b": 10.862, "c": 4.232}, "sites": [["Pd", "2a", 0, 0, 0], ["Pd", "4g", 0.0777, 0.2728, 0], ["Pd", "4h", 0.1775, 0.5938, 0.5], ["In", "4h", 0.1482, 0.8495, 0.5], ["Ge", "2c", 0, 0.5, 0]], "relaxed_in": "r²SCAN", "starting_structure": "a calculated one from the Alexandria database"}, "ground_state": {"method": "r²SCAN", "program": "our DFT code", "energy_above_hull_meV_per_atom": 23, "magnetic_order": "none"}, "notes_on_the_results": {"notes": ["By Löwdin's projections, In's p orbital along the axis of Vzz holds 0.66 electrons, and the two across it 0.74 each on average. These counts move charge from anions to cations, so they compare only between sites with like neighbours, and to about 0.03 electron. In our tests an imbalance of under 0.2 electron followed the gradient poorly.", "The gradient at Pd1, Pd2 and Pd3 is what is left of large parts that cancel. In our repeats of gradients over 0.3 × 10²¹ V/m² that passed our other checks, our DFT code's and VASP's sizes differed by over a quarter at 3 of 36 sites of Pd and 12 of 55 of Pt.", "At Pd1, Pd2, Pd3 and Ge, a coarser mesh of k-points may change the gradient by up to a quarter, or by 0.04 × 10²¹ V/m² where it is small.", "Where the asymmetry is near 1, Vzz's sign and axis say little."]}, "run_times": {"this_property": ["Our DFT code, r²SCAN single point with electric field gradients, 2 runs (16 atoms): 21 s (378 k-points) and 44 s (704 k-points) on 16 vCPUs (Intel Xeon).", "Our DFT code, r²SCAN single point (16 atoms, 378 k-points): 46 s on 16 vCPUs (Intel Xeon).", "Together these used 30 vCPU-minutes."]}}